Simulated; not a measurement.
{"formula": "ZnMnCr4S8", "space_group": "F-43m", "property": "lattice thermal conductivity", "of": {"temperature_K": 600}, "method": {"name": "the phonons' Boltzmann equation with three-phonon, four-phonon and isotope scattering but none by spins, and wave-like tunnelling between branches, on forces from r²SCAN", "program": "The DFT code, phono3py 4.13 and FourPhonon 1.3, with our own scripts for the force constants", "known_error": "In our test of r²SCAN near 300 K on 44 crystals that are bonded in three dimensions, it lay typically 13% above single crystals' measured values and 50% above polycrystals', and one in ten was off by a factor of 2. None of those was a metal or a magnet, or held hydrogen."}, "notes": ["The crystal is taken as perfectly ordered, and any mixing of its elements on one kind of site, as in a solid solution, would usually lower the conductivity, and greatly if their masses differ widely.", "The conductivity is a mean over directions, for the perfect lattice as it is at 0 K, whether or not that survives to this temperature.", "The force constants were fitted to the forces in 56 randomly displaced supercells, with Born charges found by perturbation theory with PBEsol+U, on the crystal as relaxed in that, with a U of 2.8 eV on Cr and 3.9 eV on Mn.", "The forces are those of the ferrimagnetic state that was calculated, at 0 K. Heat that the spins carry is left out, and so is their scattering of phonons. That scattering would lower the lattice's part, above all where the spins are disordered. In our test at 300 K, MnF₂, MnO and MnTe, and NiO and Fe₂O₃ with a U, came out at 0.7 to 1.4 times their measured conductivities, but Cr₂O₃ at 3.4 times.", "The strongest bonds set the cubic forces' share, which says little of a loosely held atom.", "The carriers' medians are weighted by the heat that each mode carries, and that of the free path needn't be the product of the other two. These medians follow whichever modes still carry the heat, so more scattering can raise them.", "Branches are counted from the lowest at each wavevector.", "The phonons' mesh has 729 wavevectors, and a listed mode's share of the heat is that of all its equivalent wavevectors together. The modes nearest Γ also stand for the longer waves that the mesh misses, so their shares, and those of the lowest frequencies, depend on the mesh.", "Tunnelling between branches is in the conductivity, and is left out of the shares of the heat and of the medians.", "An element's sites are numbered in the order in which the structure lists them.", "The heat capacity and the diffusivity too are the vibrations' alone.", "Wavevectors q are in the reciprocal axes of the conventional cell.", "The remaining notes are on the crystal's structure and ground state.", "r²SCAN can choose the wrong magnetic order, or give one to a crystal that really has none."], "caution": "The crystal's structure or ground state is in some doubt; see the notes after the results.", "values": {"conductivity_W_per_m_K": 7.9, "isotopically_pure_conductivity_W_per_m_K": 8.0, "conductivity_in_100_nm_grains_W_per_m_K": 4.6, "frequency_below_which_heat_is_carried_in_100_nm_grains_cm-1": {"50%": 76, "90%": 185}, "percent_of_heat_by_the_lowest_three_branches_in_100_nm_grains": 75, "lattice_thermal_diffusivity_mm2_per_s": 3.6, "isochoric_heat_capacity_MJ_per_m3_K": 2.21, "heat_carriers": {"median_free_path_nm": 80, "median_speed_km_per_s": 3.2, "median_lifetime_ps": 16, "percent_of_heat_capacity_that_carries_half_the_heat": 0.73}, "frequency_below_which_heat_is_carried_cm-1": {"50%": 63, "90%": 152}, "percent_of_heat_by_frequency_cm-1": {"0 to 20": 7, "20 to 40": 17, "40 to 60": 25, "60 to 80": 23, "80 to 100": 11, "100 to 120": 5, "120 to 140": 1, "140 to 160": 3, "160 to 180": 2, "180 to 200": 1, "over 200": 4}, "percent_of_heat_by_branch": {"1": 25, "2": 34, "3": 26, "4": 1, "5": 1, "6": 0, "7 to 42": 12}, "modes_that_carry_the_most_heat": [{"branch": 3, "at": "q = (1/9, 1/9, 1/9)", "equivalent_wavevectors": 8, "frequency_cm-1": 41, "speed_km_per_s": 6.3, "lifetime_ps": 47, "percent_of_heat": 7.9}, {"branch": 3, "at": "q = (1/3, 1/9, 1/9)", "equivalent_wavevectors": 24, "frequency_cm-1": 73, "speed_km_per_s": 5.7, "lifetime_ps": 15, "percent_of_heat": 4.4}, {"branch": 2, "at": "q = (2/9, 2/9, 0)", "equivalent_wavevectors": 12, "frequency_cm-1": 37, "speed_km_per_s": 3.5, "lifetime_ps": 61, "percent_of_heat": 3.8}, {"branch": 1, "at": "q = (2/9, 0, 0)", "equivalent_wavevectors": 6, "frequency_cm-1": 26, "speed_km_per_s": 3.5, "lifetime_ps": 100, "percent_of_heat": 3.8}, {"branch": 2, "at": "q = (2/9, 0, 0)", "equivalent_wavevectors": 6, "frequency_cm-1": 26, "speed_km_per_s": 3.5, "lifetime_ps": 100, "percent_of_heat": 3.8}, {"branch": 2, "at": "q = (1/9, 1/9, 1/9)", "equivalent_wavevectors": 8, "frequency_cm-1": 20, "speed_km_per_s": 3.1, "lifetime_ps": 90, "percent_of_heat": 3.6}, {"branch": 1, "at": "q = (1/9, 1/9, 1/9)", "equivalent_wavevectors": 8, "frequency_cm-1": 20, "speed_km_per_s": 3.1, "lifetime_ps": 90, "percent_of_heat": 3.6}, {"branch": 2, "at": "q = (1/3, 1/9, 1/9)", "equivalent_wavevectors": 24, "frequency_cm-1": 41, "speed_km_per_s": 3.2, "lifetime_ps": 38, "percent_of_heat": 3.6}], "heat_capacity_weighted_anharmonic_linewidth_percent_of_frequency": 1.4, "cubic_forces_at_classical_thermal_displacements_percent_of_harmonic": 23, "four_phonon_percent_of_heat_carrying_phonons_scattering": 9, "tunnelling_percent_of_conductivity": 4}, "structure": {"cell": {"a": 10.045}, "sites": [["Zn", "4a", 0, 0, 0], ["Mn", "4c", 0.25, 0.25, 0.25], ["Cr", "16e", 0.6246, 0.6246, 0.6246], ["S", "16e", 0.3861, 0.3861, 0.3861], ["S", "16e", 0.8651, 0.8651, 0.8651]], "relaxed_in": "r²SCAN", "starting_structure": "a calculated one from the Materials Project"}, "ground_state": {"method": "r²SCAN", "program": "dft", "energy_above_hull_meV_per_atom": 1, "magnetic_order": "ferrimagnetic"}, "notes_on_the_results": {"notes": ["The conductivity would be 10% higher without four-phonon scattering, and 1% lower in the relaxation-time approximation.", "Our own correction for the longest sound waves, which phono3py's mesh samples poorly, gives 13% of the conductivity.", "The grains' walls are taken to scatter every phonon. The conductivity in grains includes 0.31 W/(m K) of tunnelling, which was calculated again with the walls' scattering added to the modes' widths.", "Tunnelling isn't calculated again for the mean values without four-phonon scattering and with one isotope of each element, but is held at 0.32 W/(m K).", "By the fitted force constants, the lowest optical mode at Γ is 129 cm⁻¹, with 66% of its kinetic energy on Zn, 18% on S and 15% on Cr; and the lowest mode of the waves that double the cell, at L, is 73 cm⁻¹, moving the atoms mostly across the wavevector, with 44% of its kinetic energy on S (23% on S1 and 21% on S2) and 38% on Cr. A mode can be low because its atoms are heavy, so these shares needn't show which atom is held most loosely.", "A separate calculation of its harmonic spectrum, by frozen waves, found no imaginary mode at its own wavevectors.", "The remaining notes are on the crystal's structure and ground state.", "Without a U, the gap in r²SCAN of a compound with moments on an open d shell can be several times too narrow."]}, "run_times": {"this_property": ["Drawing of randomly displaced supercells: 1 s on 4 vCPUs (AMD EPYC).", "r²SCAN single point, 60 runs (spin-polarised): from 14 s (42 atoms, 12 k-points) to 64 s (70 atoms, 16 k-points) on 16 vCPUs, summing to 32 min.", "PBEsol+U single point, 2 runs (14 atoms, spin-polarised): 12 s (4×4×4 k-mesh) and 16 s (6×6×6 k-mesh) on 4 vCPUs (AMD EPYC).", "PBEsol+U relaxation (14 atoms, 4×4×4 k-mesh, spin-polarised, 5 steps): 16 s on 4 vCPUs (AMD EPYC).", "PBEsol+U single point with band energies, 2 runs (14 atoms, 6×6×6 k-mesh, spin-polarised): 18 s (bands at 6 k-points) and 30 s (bands at 33 k-points) on 4 vCPUs (AMD EPYC).", "PBEsol+U DFPT permittivity and Born charges with their ground state (14 atoms, 5×5×5 k-mesh, further k-points of its own for the field's response, spin-polarised): 36 s on 16 vCPUs (AMD EPYC).", "phono3py and FourPhonon, phonon Boltzmann transport with three-phonon scattering and randomly sampled four-phonon processes, after a fit of force constants to given forces (14 atoms, 729 three-phonon q-points): 1.9 min on 16 vCPUs (AMD EPYC).", "Together these used 9.3 vCPU-hours."]}}